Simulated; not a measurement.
{"formula": "Mg2Cd3Se5", "space_group": "I-4m2", "property": "point defect", "of": {"defect": "Al on Mg's site"}, "method": {"name": "r²SCAN+rVV10 supercell at one k-point, searched from several starting structures in PBEsol, corrected for its size, and set against HSE06's band edges", "program": "VASP 6.6.1, with our DFT code for the band edges and the permittivity, and pydefect 0.10.1 for the correction"}, "notes": ["Charges from +1 to −1 were calculated, in a supercell of 50 atoms whose images lie 9.6 Å apart. There, at one mean-value k-point, away from Γ, VASP relaxed ten defect structures with PBEsol, and then, with r²SCAN+rVV10, the best at each charge that the defect held. A relaxation stops, often at its first step in the second functional, once it is predicted to gain under 4 meV more in the first or 8 meV in the second, and that gain is counted. One that runs out of steps may have up to 50 meV left. The size correction (after Kumagai and Oba) uses a static permittivity of 8.2 to 8.4 by axis.", "Only the nearest neighbours are listed, so longer bonds may be left out.", "The remaining notes are on the crystal's structure and ground state.", "The gap in r²SCAN+rVV10 is typically 20 to 30% too narrow, by our tests."], "caution": "Some of these results are doubtful; see the notes after them.", "structure": {"cell": {"a": 4.272, "c": 30.034}, "sites": [["Mg", "4e", 0, 0, 0.4008], ["Cd", "2a", 0, 0, 0], ["Cd", "4e", 0, 0, 0.1984], ["Se", "2c", 0, 0.5, 0.25], ["Se", "4f", 0, 0.5, 0.0518], ["Se", "4f", 0, 0.5, 0.6466]], "relaxed_in": "r²SCAN+rVV10", "starting_structure": "a calculated one, made by putting other elements into a structure from the Materials Project or the Crystallography Open Database and relaxing it with the learned potential PET-OMat"}, "values": {"host_band_gap_eV": 2.25, "stable_charges": [1, 0], "transition_levels": [{"charges": "+1/0", "above_valence_band_eV": 2.22, "below_conduction_band_eV": 0.03, "kind": "shallow donor"}], "formation_energy_with_fermi_level_at_valence_band_top_eV": {"+1": -1.67, "0": 0.55}, "formation_energy_with_fermi_level_in_mid_gap_eV": -0.54, "growth_for_these_energies": {"favours_the_defect": "most", "chemical_potentials_from_elements_at_0_K_eV": {"Al": -0.44, "Mg": -1.49}, "in_equilibrium_with": ["the phases into which the crystal would decompose, in its place", "elemental Cd", "solid CdSe from the Materials Project", "solid MgSe from the Materials Project", "solid CdAl₂Se₄ from the Materials Project"]}}, "ground_state": {"method": "r²SCAN+rVV10", "program": "our DFT code", "energy_above_hull_meV_per_atom": 12, "magnetic_order": "none"}, "notes_on_the_results": {"notes": ["Aligned by the mean electrostatic potential, HSE06's valence-band top lies 0.30 eV below r²SCAN+rVV10's, and its conduction-band bottom 0.19 eV above r²SCAN+rVV10's, whose gap is 1.77 eV with the supercell's settings. Unless it is said below, a deep level stays put while those edges move, so its depth changes by that edge's shift.", "The level (+1/0) is shallow: no deeper state of its electron was found by a search that began in PBEsol, and a hydrogen-like model with a calculated band mass of 0.16 free-electron masses binds it by roughly 0.032 eV.", "At a charge of +1, it has 4 Se at 2.42 Å, where Mg had 4 Se at 2.57 Å.", "These energies put the crystal 12 meV per atom above its competing phases of other formulas, which is within the functional's error, so it is taken as level with them, which narrows the chemical potentials' range or fixes them.", "At a charge of −1 the extra electrons spread widely from each of the search's usual starting structures that settled in PBEsol, whose conduction band lies too low. So three distorted starting structures were relaxed again at a k-point where that band lies 0.79 eV higher. The lowest structure that kept those electrons localised was relaxed in r²SCAN+rVV10 at the usual k-point, and kept them there too.", "With the Fermi level at the valence-band top, the formation energy is 4.32 eV at a charge of −1. By these runs that charge is never stable, and in a larger cell the defect may not keep it.", "With the Fermi level less than 1.67 eV above the valence-band top its energy is below zero, so it would form until it had pushed the Fermi level back."], "on_the_method": {"known_error": "Twenty donors' levels were 0.15 eV from measured ones on average, but the seven deeper than 0.1 eV were 0.4 off and the worst 1.4; formation energies were 0.5 eV off for Schottky and Frenkel pairs, nearly all in halides, and a like calculation of neutral oxygen vacancies was 0.8 eV off."}}, "run_times": {"this_property": ["Our DFT code, r²SCAN single point, 2 runs (10 atoms): 13 s (49 k-points) and 19 s (144 k-points) on 4 vCPUs (AMD EPYC).", "Our DFT code, r²SCAN single point with band energies, 2 runs (10 atoms, 49 k-points): 12 s (bands at 3 k-points) and 20 s (bands at 33 k-points) on 4 vCPUs (AMD EPYC).", "Our DFT code, HSE06 single point (10 atoms, 49 k-points): 53 s on 16 vCPUs (AMD EPYC).", "Our DFT code, r²SCAN single point with band energies (10 atoms, 81 k-points, bands at 4 k-points): 10 s on 4 vCPUs (Intel Xeon 6975P-C).", "Our DFT code, r²SCAN DFPT Γ-point phonons, permittivity and Born charges with their ground state (10 atoms, 81 k-points, further k-points of its own for the field's response): 3.2 min on 4 vCPUs (Intel Xeon 6975P-C).", "pydefect, finite-size charge corrections, 10 runs: 2 to 3 s each on 4 vCPUs (AMD EPYC), summing to 22 s.", "Its runs, timed or not, include those on the perfect crystal, and any on an element, but not those behind its hull of competing phases."]}}